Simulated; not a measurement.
{"formula": "Hg2NbF6", "space_group": "P-31m", "property": "relaxed structure and formation energy", "method": {"name": "r²SCAN+rVV10", "program": "our DFT code", "known_error": "On layered crystals in our tests, it missed measured formation enthalpies by 0.08 eV per atom and volumes by 1.9% on average; but in 131 F-rich crystals, r²SCAN+rVV10, mostly without a U, made every volume smaller than the measured one, by 6% on average. Its competing phases and elements may have used any of our builds. Put on one zero, their energies agreed within 0.13 meV per atom in nine of ten, but about one magnetic run in fifty ended in another state."}, "notes": ["A learned potential took the relaxation's first steps, and DFT finished it. No distortion of lower symmetry was looked for, except any that an order of spins or orbitals brings, so the crystal may be unstable against one.", "The values with spin–orbit coupling rest on a further run, with no atom moved. All the others leave it out. In our tests on six compounds, our DFT code and VASP differed by 0.01 eV per atom on average in the coupling's effect on the formation energy.", "The hull is built from a list of measured and predicted phases of these elements, in the same method. Most of those were relaxed by a learned potential and then loosely by DFT, which in a few left the potential's cell as it was.", "In our tests the cohesive energies of 22 transition metals missed by 0.4 eV per atom on average, and a compound carries its elements' errors in proportion.", "The states at the Fermi level are averaged over about 0.1 eV.", "The formation energy is relative to solid Hg, bcc Nb and F₂ molecules."], "structure": {"cell": {"a": 4.903, "c": 6.964}, "sites": [["Hg", "2c", "1/3", "2/3", 0], ["Nb", "1b", 0, 0, 0.5], ["F", "6k", 0.313, 0, 0.3379]], "relaxed_in": "r²SCAN+rVV10", "before_relaxation": {"source": "a calculated one from the Alexandria database", "space_group": "P-31m", "cell": {"a": 5.174, "c": 7.088}, "sites": [["Hg", "2c", "1/3", "2/3", 0], ["Nb", "1b", 0, 0, 0.5], ["F", "6k", 0.3019, 0, 0.3374]]}}, "values": {"formation_energy_eV_per_atom": -2.567, "energy_above_hull_meV_per_atom": 25, "cohesive_energy_eV_per_atom": 4.08, "band_gap_eV": 0.0, "states_at_fermi_level_per_eV_per_atom": 0.06, "unenhanced_sommerfeld_coefficient_mJ_per_K2_per_mol_of_atoms": 0.15, "density_g_per_cm3": 6.96, "volume_Å3_per_atom": 16.11, "magnetic_order": "none", "formation_energy_with_spin_orbit_eV_per_atom": -2.556, "band_gap_with_spin_orbit_eV": 0.0, "states_at_fermi_level_with_spin_orbit_per_eV_per_atom": 0.06, "dimensions_of_bonding": 2, "is_polar": false, "nearest_neighbours_Å": {"Nb–F": 1.91, "Hg–Hg": 2.83}, "neighbours": {"Hg": "3 Hg at 2.83 Å", "Nb": "6 F at 1.91 Å [NbF₆ octahedron]", "F": "1 Nb at 1.91 Å"}, "lowest_mixture_of_other_formulas": [{"formula": "Hg2Nb2F11", "space_group": "C2/c", "share_of_atoms": 0.556, "formation_energy_eV_per_atom": -2.906, "structure_is_by_analogy": true}, {"formula": "Hg3NbF6", "space_group": "P-31m", "share_of_atoms": 0.37, "formation_energy_eV_per_atom": -2.343, "structure_is_from": "the Materials Project"}, {"formula": "HgF", "space_group": "I4/mmm", "share_of_atoms": 0.074, "formation_energy_eV_per_atom": -1.377, "structure_is_from": "the Materials Project"}], "energy_above_that_mixture_meV_per_atom": 17}, "notes_on_the_results": {"notes": ["The strongest bonds, judged by their lengths, form layers and separate NbF₆ groups, and the shortest contact between those is Hg–F at 2.89 Å.", "The crystal lies 25 meV per atom above another structure of this formula, one from our own calculations in space group C2/m. That structure has a formation energy of −2.592 eV per atom and 16.2 Å³ per atom, and is listed with 9 atoms in its primitive cell. On its own mesh of k-points, that structure's gap is zero in r²SCAN+rVV10.", "No lower state came from starting with parallel spins."]}, "run_times": {"relaxation_and_ground_state": ["The learned potential PET-MAD, first guess at the structure, which DFT may not use (9 atoms): 15 s on 4 vCPUs (Intel Xeon).", "Our DFT code, r²SCAN+rVV10 single point, 4 runs (9 atoms): from 8 s (81 k-points, spin-polarised) to 23 s (150 k-points, spin-polarised, light settings) on 4 vCPUs (Intel Xeon), summing to 48 s.", "Our DFT code, r²SCAN+rVV10 relaxation, 2 runs (9 atoms): 9 s (700 k-points, 2 steps) and 11 s (294 k-points, 7 steps) on 16 vCPUs (Intel Xeon).", "Our DFT code, r²SCAN+rVV10 single point with band energies (9 atoms, 384 k-points, bands at 185 k-points): 8 s on 16 vCPUs (Intel Xeon).", "Our DFT code, r²SCAN+rVV10 single point with density of states (9 atoms, 180 k-points, 1,440-point k-mesh for the density of states): 11 s on 16 vCPUs (Intel Xeon).", "Our DFT code, r²SCAN+rVV10+SOC single point with density of states (9 atoms, 180 k-points, 1,440-point k-mesh for the density of states): 29 s on 16 vCPUs (Intel Xeon).", "Together these used 22 vCPU-minutes."]}}